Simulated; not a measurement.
{"formula": "La4FeGa3O12", "space_group": "P-1", "property": "electric field gradients and quadrupole couplings", "method": {"name": "r²SCAN+U (U = 2.5 eV on Fe)", "program": "dft", "known_error": "In our tests on 74 crystals, none a known magnet or with a U, 83 quadrupole couplings lay typically 10% from the measured ones, but small ones can be far off, and in four salts with nearly degenerate d orbitals Fe's Mössbauer splittings were mostly 1.6 to 3 times too large."}, "notes": ["The gradients are for atoms at rest. Vzz is the tensor's principal value of largest size. A coupling is the size of eQVzz/h, for the isotope's tabulated quadrupole moment Q (Stone, IAEA, INDC(NDS)-0833, 2021). A site's number counts its element's sites in the structure's order.", "The gradients are those of the magnetic state, whose order, uneven filling of the orbitals or slight distortion can give a site a gradient or an asymmetry that the structure's symmetry forbids. Where it makes a site's atoms differ, the largest is given. An NQR line leaves out the hyperfine field of that order, which would split it.", "The remaining notes are on the crystal's structure and ground state.", "In our tests on oxides, the gap in r²SCAN with a U missed measured ones by 0.5 eV on average, and was about as often too wide as too narrow.", "r²SCAN+U can choose the wrong magnetic order, or give one to a crystal that really has none."], "structure": {"cell": {"a": 5.534, "b": 5.525, "c": 7.81, "alpha": 90.03, "beta": 89.97, "gamma": 89.99}, "sites": [["La", "2i", 0.0063, 0.476, 0.2511], ["La", "2i", 0.4947, 0.9754, 0.2509], ["Fe", "1a", 0, 0, 0], ["Ga", "1b", 0, 0, 0.5], ["Ga", "1e", 0.5, 0.5, 0], ["Ga", "1h", 0.5, 0.5, 0.5], ["O", "2i", 0.0706, 0.9893, 0.747], ["O", "2i", 0.223, 0.7174, 0.038], ["O", "2i", 0.2258, 0.7247, 0.4613], ["O", "2i", 0.2749, 0.225, 0.4615], ["O", "2i", 0.2826, 0.2217, 0.0378], ["O", "2i", 0.4276, 0.4893, 0.749]], "relaxed_in": "r²SCAN+U (U = 2.5 eV on Fe)", "starting_structure": "a calculated one from the Materials Project"}, "values": {"sites": {"La1": {"Vzz_1e21_V_per_m2": -11.3, "asymmetry": 0.28, "isotope": "139La", "quadrupole_coupling_size_MHz": 56.3, "highest_NQR_line_MHz": 12.0}, "La2": {"Vzz_1e21_V_per_m2": -10.7, "asymmetry": 0.29, "isotope": "139La", "quadrupole_coupling_size_MHz": 53.2, "highest_NQR_line_MHz": 11.3}, "Fe": {"Vzz_1e21_V_per_m2": -0.61, "asymmetry": 0.33}, "Ga1": {"Vzz_1e21_V_per_m2": -1.18, "asymmetry": 0.59, "Vzz_axis": "towards a neighbouring O", "isotope": "69Ga", "quadrupole_coupling_size_MHz": 4.88, "highest_NQR_line_MHz": 2.58}, "Ga2": {"Vzz_1e21_V_per_m2": 1.63, "asymmetry": 0.43, "Vzz_axis": "towards a neighbouring O", "isotope": "69Ga", "quadrupole_coupling_size_MHz": 6.75, "highest_NQR_line_MHz": 3.48}, "Ga3": {"Vzz_1e21_V_per_m2": 0.39, "asymmetry": 0.73, "Vzz_axis": "at 37° to its shortest bond (to O)", "isotope": "69Ga", "quadrupole_coupling_size_MHz": 1.62, "highest_NQR_line_MHz": 0.876}, "O1": {"Vzz_1e21_V_per_m2": 4.62, "asymmetry": 0.26, "isotope": "17O", "quadrupole_coupling_size_MHz": 2.86, "highest_NQR_line_MHz": 0.847}, "O2": {"Vzz_1e21_V_per_m2": 4.51, "asymmetry": 0.32, "isotope": "17O", "quadrupole_coupling_size_MHz": 2.79, "highest_NQR_line_MHz": 0.821}, "O3": {"Vzz_1e21_V_per_m2": 5.56, "asymmetry": 0.21, "isotope": "17O", "quadrupole_coupling_size_MHz": 3.44, "highest_NQR_line_MHz": 1.02}, "O4": {"Vzz_1e21_V_per_m2": 5.55, "asymmetry": 0.2, "isotope": "17O", "quadrupole_coupling_size_MHz": 3.44, "highest_NQR_line_MHz": 1.02}, "O5": {"Vzz_1e21_V_per_m2": 4.46, "asymmetry": 0.32, "isotope": "17O", "quadrupole_coupling_size_MHz": 2.76, "highest_NQR_line_MHz": 0.812}, "O6": {"Vzz_1e21_V_per_m2": 5.62, "asymmetry": 0.19, "isotope": "17O", "quadrupole_coupling_size_MHz": 3.48, "highest_NQR_line_MHz": 1.04}}}, "ground_state": {"method": "r²SCAN+U", "program": "dft", "energy_above_hull_meV_per_atom": 6, "magnetic_order": "antiferromagnetic"}, "notes_on_the_results": {"notes": ["By Löwdin's projections, Ga1's p orbital along the axis of Vzz holds 0.47 electrons, and the two across it 0.47 each on average; Ga2's p orbital along the axis of Vzz holds 0.46 electrons, and the two across it 0.47 each on average; Ga3's p orbital along the axis of Vzz holds 0.47 electrons, and the two across it 0.47 each on average. These counts move charge from anions to cations, so they compare only between sites with like neighbours, and to about 0.03 electron. In our tests an imbalance of under 0.2 electron followed the gradient poorly."]}, "run_times": {"this_property": ["r²SCAN+U single point with electric field gradients (40 atoms, 90 k-points, spin-polarised): 58 s on 16 vCPUs (AMD EPYC).", "r²SCAN+U single point (40 atoms, 90 k-points, spin-polarised): 1.8 min on 16 vCPUs (AMD EPYC).", "Together these used 43 vCPU-minutes."]}}